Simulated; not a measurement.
{"formula": "Nd2H2I3Br", "space_group": "P3m1", "property": "relaxed structure and formation energy", "method": {"name": "r²SCAN+rVV10", "program": "our DFT code", "known_error": "On layered crystals in our tests, it missed measured formation enthalpies by 0.08 eV per atom and volumes by 1.9% on average. Its competing phases and elements may have used any of our builds. Put on one zero, their energies agreed within 0.13 meV per atom in nine of ten, but about one magnetic run in fifty ended in another state."}, "notes": ["A learned potential took the relaxation's first steps, and DFT finished it. No distortion of lower symmetry was looked for, except any that an order of spins or orbitals brings, so the crystal may be unstable against one.", "The values with spin–orbit coupling rest on a further run, with no atom moved. All the others leave it out. In our tests on six compounds, our DFT code and VASP differed by 0.01 eV per atom on average in the coupling's effect on the formation energy.", "The hull is built from a list of measured and predicted phases of these elements, in the same method. Most of those were relaxed by a learned potential and then loosely by DFT, which in a few left the potential's cell as it was.", "The formation energy leaves out zero-point energy, which matters with so much hydrogen.", "A label such as Nd1 counts that element's sites, in the structure's order.", "Our list of phases has no other structure of this formula, so none was compared.", "Nd is calculated as trivalent, with its 4f electrons held in the core, so their moment and levels are left out. Its PAW file is pslibrary's, regenerated with an added f projector that was set by agreement with VASP.", "Holding 4f in the core leaves false steps in formation energy from one lanthanide to the next. The energy above the hull mostly cancels these steps. A frozen 4f shell overstates the lanthanides' contraction. In our r²SCAN tests against measured cells, insulators' volumes were typically 2% too large with Pr or Nd and 1 to 2% too small with Dy to Tm, against 0.5% too large with Y, La or Lu.", "The gap in r²SCAN+rVV10 is usually too narrow, but the 4f levels that are left out, above all Pr's and Tb's, can really lie inside a wide gap, and make the real one narrower still.", "With spin–orbit coupling a gap in r²SCAN+rVV10 is usually too narrow, so it needn't be nearer the real one than the gap without.", "Its values with spin–orbit coupling are our DFT code's without it, plus the changes that VASP finds in r²SCAN, since our DFT code can't add it with our PAW files that hold 4f electrons in the core."], "structure": {"cell": {"a": 4.081, "c": 15.154}, "sites": [["Nd", "1a", 0, 0, 0], ["Nd", "1a", 0, 0, 0.4843], ["H", "1b", "1/3", "2/3", 0.4864], ["H", "1c", "2/3", "1/3", 0.9999], ["I", "1b", "1/3", "2/3", 0.1432], ["I", "1b", "1/3", "2/3", 0.8565], ["I", "1c", "2/3", "1/3", 0.6282], ["Br", "1c", "2/3", "1/3", 0.359]], "relaxed_in": "r²SCAN+rVV10", "before_relaxation": {"source": "a calculated one from the Open Quantum Materials Database", "space_group": "P3m1", "cell": {"a": 4.104, "c": 15.833}, "sites": [["Nd", "1a", 0, 0, 0], ["Nd", "1a", 0, 0, 0.4941], ["H", "1b", "1/3", "2/3", 0.4979], ["H", "1c", "2/3", "1/3", 0.9996], ["I", "1b", "1/3", "2/3", 0.1374], ["I", "1b", "1/3", "2/3", 0.8625], ["I", "1c", "2/3", "1/3", 0.6319], ["Br", "1c", "2/3", "1/3", 0.3736]]}}, "values": {"formation_energy_eV_per_atom": -1.521, "energy_above_hull_meV_per_atom": 3, "band_gap_eV": 3.37, "gap_is_direct": false, "least_direct_gap_eV": 3.55, "density_g_per_cm3": 5.71, "volume_Å3_per_atom": 27.33, "magnetic_order_without_4f_moments": "none", "formation_energy_with_spin_orbit_eV_per_atom": -1.507, "band_gap_with_spin_orbit_eV": 3.19, "least_direct_gap_with_spin_orbit_eV": 3.39, "dimensions_of_bonding": 2, "is_polar": true, "nearest_neighbours_Å": {"Nd–H": 2.36, "Nd–Br": 3.03, "H–I": 3.19, "Nd–I": 3.2}, "neighbours": {"Nd1": "3 H at 2.36 Å and 6 I (3 at 3.20 and 3 at 3.21 Å) [NdH₃I₆ tricapped trigonal prism]", "Nd2": "3 H at 2.36 Å, 3 Br at 3.03 Å and 3 I at 3.21 Å", "H1 and H2": "3 Nd at 2.36 Å", "I1 and I2": "3 Nd at 3.20 to 3.21 Å", "I3": "3 H at 3.19 Å and 3 Nd at 3.21 Å", "Br": "3 Nd at 3.03 Å"}, "lowest_mixture_of_other_formulas": [{"formula": "NdHI2", "space_group": "P6_3/mmc", "share_of_atoms": 0.75, "formation_energy_eV_per_atom": -1.443, "structure_is_from": "OQMD"}, {"formula": "NdHBr2", "space_group": "P6_3/mmc", "share_of_atoms": 0.25, "formation_energy_eV_per_atom": -1.769, "structure_is_by_analogy": true}], "energy_above_that_mixture_meV_per_atom": 3}, "notes_on_the_results": {"notes": ["Through its 3 H and 6 I, Nd1 shares faces with 6 Nd. Through its 3 H, 3 I and 3 Br, Nd2 shares faces with 6 Nd.", "The strongest bonds, judged by their lengths, form layers, and the shortest contact between those is I–Br at 4.03 Å.", "The formation energy is relative to double hcp Nd, H₂ molecules, solid I₂ and solid Br₂.", "No moments survive from a start with parallel spins.", "The band gap is indirect, from a point near k = (0.03, 0.01, 0) to a point near k = (0.05, 0.16, 0.01). At their nearest, the two edges' k-points lie 0.26 Å⁻¹ apart. The least direct gap lies at a point near k = (0.1, 0, 0). Here k is in the reciprocal axes of the conventional cell.", "In VASP's r²SCAN, the gap with spin–orbit coupling is 3.23 eV, against 3.40 eV without it. Its band edges weren't searched for again with spin–orbit coupling, so its gap with that may be too wide."]}, "run_times": {"relaxation_and_ground_state": ["The learned potential PET-OMat, first guess at the structure, which DFT may not use (8 atoms): 8 s on 4 vCPUs (AMD EPYC).", "Our DFT code, r²SCAN+rVV10 single point (8 atoms, 72 k-points, spin-polarised): 10 s on 4 vCPUs (Intel Xeon).", "Our DFT code, r²SCAN+rVV10 relaxation, 2 runs (8 atoms, 72 k-points): 10 s (2 steps) and 24 s (7 steps) on 4 vCPUs (Intel Xeon).", "Our DFT code, r²SCAN+rVV10 relaxation (8 atoms, 225 k-points, 4 steps): 9 s on 16 vCPUs (Intel Xeon).", "Our DFT code, r²SCAN+rVV10 single point with band energies, 3 runs (8 atoms, 72 k-points): from 12 s (bands at 34 k-points) to 22 s (bands at 59 k-points) on 4 vCPUs (Intel Xeon), summing to 46 s."]}}